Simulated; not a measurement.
{"formula": "Ag2TcO2F4", "space_group": "C2/m", "property": "band gap", "method": {"name": "HSE06, without phonons or spin–orbit coupling", "program": "dft", "known_error": "In our one test on a magnet of a 4d or 5d metal HSE06's gap was about 2 eV wider than the measured one, and in 44 magnetic insulators of 3d metals it missed by 0.7 eV on average."}, "notes": ["The least direct gap is taken within one spin.", "An atomic sphere holds only a third to three quarters of a 4d or 5d ion's spin.", "Coordinates of k are in the reciprocal axes of the conventional cell.", "The remaining notes are on the crystal's structure and ground state.", "r²SCAN can choose the wrong magnetic order, or give one to a crystal that really has none."], "caution": "The crystal's structure or ground state is in some doubt; see the notes after the results.", "structure": {"cell": {"a": 5.367, "b": 9.766, "c": 4.897, "beta": 98.22}, "sites": [["Ag", "4h", 0.5, -0.1672, 0.5], ["Tc", "2a", 0, 0, 0], ["O", "4i", 0.2788, 0, 0.2402], ["F", "8j", 0.1415, 0.1421, 0.788]], "relaxed_in": "r²SCAN", "starting_structure": "a calculated one from the Alexandria database"}, "values": {"band_gap_eV": 1.86, "gap_type": "indirect", "valence_top_at": "zone-boundary point k = (0, 1, 0)", "conduction_bottom_at": "zone-boundary point k = (0, 1, 0.5)", "least_direct_gap_eV": 2.12, "least_direct_gap_at": "zone-boundary point k = (0, 1, 0.5)", "sizes_of_the_largest_moments_within_atomic_spheres_μB": {"Tc": 0.59}}, "ground_state": {"method": "r²SCAN", "program": "dft", "energy_above_hull_meV_per_atom": 27, "band_gap_eV": 0.89, "magnetic_order": "ferromagnetic", "kind_of_order_is_decided_in_this_method": false}, "notes_on_the_results": {"notes": ["Both edges belong to the majority spin.", "The remaining notes are on the crystal's structure and ground state.", "The magnetic order is undecided, since the lowest states are too close to rank with confidence.", "The gap depends on the order: in r²SCAN and on the same k-points, another state, with opposed spins and no net moment, has a gap that is 0.13 eV wider."]}, "run_times": {"this_property": ["HSE06 single point with band energies (9 atoms, 60 k-points, bands at 9 k-points, spin-polarised): 38 s on 16 vCPUs (Intel Xeon)."]}}